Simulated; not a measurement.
{"formula": "Zr2IrSi2", "space_group": "P4/mbm", "property": "electric field gradients and quadrupole couplings", "method": {"name": "r²SCAN", "program": "dft", "known_error": "These runs use's own PAW data, which differ from the ground state's."}, "notes": ["The gradients are for atoms at rest. Vzz is the tensor's principal value of largest size. A coupling is the size of eQVzz/h, for the isotope's tabulated quadrupole moment Q (Stone, IAEA, INDC(NDS)-0833, 2021).", "Spin–orbit coupling is left out, which can move the gradients at and beside Ir. In our tests it moved some heavy elements' by next to nothing, and Bi's in Bi₂Se₃ by over half."], "caution": "Some of these results are doubtful; see the notes after them.", "structure": {"cell": {"a": 6.262, "c": 4.238}, "sites": [["Zr", "4g", 0.1689, 0.6689, 0], ["Ir", "2b", 0, 0, 0.5], ["Si", "4h", 0.3646, 0.8646, 0.5]], "relaxed_in": "r²SCAN", "starting_structure": "a calculated one from the Alexandria database"}, "values": {"sites": {"Zr": {"Vzz_1e21_V_per_m2": -4.32, "asymmetry": 0.61, "isotope": "91Zr", "quadrupole_coupling_size_MHz": 18.4, "highest_NQR_line_MHz": 5.19}, "Ir": {"Vzz_1e21_V_per_m2": -9.06, "asymmetry": 0.0, "Vzz_axis": "along c", "isotope": "191Ir", "quadrupole_coupling_size_MHz": 179, "highest_NQR_line_MHz": 89.4}, "Si": {"Vzz_1e21_V_per_m2": 2.05, "asymmetry": 0.04}}}, "ground_state": {"method": "r²SCAN", "program": "dft", "energy_above_hull_meV_per_atom": 13, "magnetic_order": "none"}, "notes_on_the_results": {"notes": ["By Löwdin's projections in the DFT code, Ir's d orbitals hold 8.04 electrons, and dxy + dx²−y² − (dxz + dyz)/2 − dz² is −0.26, with z along the axis of Vzz. These counts move charge from anions to cations, so they compare only between sites with like neighbours, and to about 0.03 electron. A positive imbalance makes Vzz more positive, but uneven p orbitals, which aren't counted, often outweigh it.", "The gradient at Ir is less sure than the known error says.", "At Zr and Si, a coarser mesh of k-points may change the gradient by up to a quarter, or by 0.04 × 10²¹ V/m² where it is small."]}, "run_times": {"this_property": ["r²SCAN single point with electric field gradients (10 atoms, 2,420 k-points): 2.1 min on 4 vCPUs (Intel Xeon).", "r²SCAN single point with electric field gradients on a coarser k-mesh as a check (10 atoms, 1,152 k-points): 35 s on 4 vCPUs (Intel Xeon).", "r²SCAN single point (10 atoms, 512 k-points): 17 s on 4 vCPUs (AMD EPYC).", "Together these used 12 vCPU-minutes."]}}